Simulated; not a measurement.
{"formula": "MnSn2Br6", "space_group": "C2/m", "property": "refractive index and optical absorption", "method": {"name": "r²SCAN+U+rVV10 by independent particles, moved to HSE06's gap, without excitons, local fields, phonons or spin–orbit coupling", "program": "dft", "known_error": "We have no test on magnets, and in our tests on 54 other crystals with direct gaps over 1.2 eV, it missed the refractive index measured below the gap by 3% on average."}, "notes": ["In a magnet one shift for all transitions is crude, and those within an ion's own shell, which colour many such crystals, are missing. Local fields would lower the index and the absorption most for light polarised perpendicular to its chains.", "Spin–orbit coupling, which is left out, narrows the band gap by an estimated 0.06 eV, and may move the onsets by as much.", "The onsets share the error of HSE06's gap. We have no test on such magnets, and in our tests on 44 magnetic insulators of 3d metals HSE06 missed the measured gap by 0.7 eV on average.", "The remaining notes are on the crystal's structure and ground state.", "In our tests on five chlorides and bromides, the gap in r²SCAN with a U was up to 1.5 eV too narrow.", "r²SCAN+U+rVV10 can choose the wrong magnetic order, or give one to a crystal that really has none."], "caution": "The crystal's structure or ground state is in some doubt; see the notes after the results.", "values": {"refractive_index_at_long_wavelengths": 2.27, "electronic_permittivity": 5.14, "refractive_index_at_589_nm": 2.39, "refractive_index_at_589_nm_by_polarisation": {"at 33° from c": 2.34, "along b": 2.41, "at 31° from a": 2.42}, "birefringence_at_long_wavelengths": 0.067, "birefringence_at_589_nm": 0.078, "abbe_number": 13, "onset_of_direct_absorption_at_1_per_μm_eV": 3.33, "onset_above_band_gap_eV": 0.07, "onset_of_direct_absorption_at_10_per_μm_eV": 3.92, "direct_absorption_at_589_nm_per_μm": 0, "efficiency_of_an_ideal_solar_cell_0.5_μm_thick_by_direct_absorption_percent": 2.0}, "structure": {"cell": {"a": 14.825, "b": 4.095, "c": 8.746, "beta": 88.59}, "sites": [["Mn", "2a", 0, 0, 0], ["Sn", "4i", 0.3817, 0, 0.6286], ["Br", "4i", -0.0354, 0, 0.2959], ["Br", "4i", 0.2472, 0, 0.3183], ["Br", "4i", 0.3793, 0, 0.9526]], "relaxed_in": "r²SCAN+U+rVV10 (U = 1.7 eV on Mn)", "starting_structure": "a calculated one from the Alexandria database"}, "ground_state": {"method": "r²SCAN+U+rVV10", "program": "dft", "energy_above_hull_meV_per_atom": 12, "magnetic_order": "antiferromagnetic"}, "notes_on_the_results": {"notes": ["Every transition is moved up by 0.44 eV, which makes the least direct gap 3.30 eV, as in HSE06. The band gap in HSE06 is 3.26 eV, and without phonons nothing is absorbed between the two.", "The transition across r²SCAN+U+rVV10's least direct gap is allowed: its Kane energy 2|p|²/m is 1.64 eV, as a mean over polarisations.", "Some polarisation reaches 1 per μm at 3.30 eV, and at 3.79 eV all of them do, a spread of 0.49 eV. The first polarisation lies at 27° from a and the last along b, 90° apart.", "Up to 10 eV, the mean ε₂, smoothed by 0.1 eV, has a peak of 9.9 at 5.4 eV.", "The remaining notes are on the crystal's structure and ground state.", "The crystal's relaxation moved far from the starting structure."]}, "run_times": {"this_property": ["HSE06 single point with band energies (18 atoms, 24 k-points, bands at 5 k-points, spin-polarised): 25 s on 32 vCPUs (AMD EPYC).", "PBEsol+U single point (18 atoms, 5 k-points, spin-polarised): 7 s on 4 vCPUs (Intel Xeon).", "HSE06 single point (18 atoms, 24 k-points, spin-polarised): 31 s on 32 vCPUs (Intel Xeon).", "r²SCAN+U+rVV10 single point with independent-particle optics (18 atoms, 81 k-points, 189 bands, k·p interpolation between the k-points, spin-polarised): 2.1 min on 16 vCPUs (Intel Xeon).", "r²SCAN+U+rVV10 single point with independent-particle optics (18 atoms, 81 k-points, 1 k-point for the optics, 50 empty bands, spin-polarised): 26 s on 16 vCPUs (AMD EPYC).", "Together these used 72 vCPU-minutes."]}}